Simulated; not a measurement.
{"formula": "Fr2RbIrF6", "space_group": "Fm-3m", "property": "refractive index and optical absorption", "method": {"name": "r²SCAN with spin–orbit coupling, by independent particles, with the shift that would give HSE06's gap without the coupling, and without excitons, local fields or phonons", "program": "dft", "known_error": "In our tests it missed 15 measured gaps of compounds of Tl, Pb or Bi by 0.4 eV on average, mostly too low, and eight refractive indices were 4% too high."}, "notes": ["Each transition is smeared by 0.1 eV, which limits how well an onset is placed.", "If this gap lies between the filled and the empty d levels of Ir, excitations within that shell can absorb light far below it.", "The onsets share the error of HSE06's gap. We have no test on such crystals, and in our tests on nine compounds of Pd, Pt or Ir without moments, none an oxide, fluoride or chloride, HSE06 missed the measured gap by 0.3 eV on average, either way.", "The remaining notes are on the crystal's structure and ground state.", "Nearly all the compounds of Fr from which the hull is built are copies of like elements' compounds, so a missing competing phase is likelier than usual.", "In our tests on compounds of Rh, Ir, Pd, Pt or Au with oxygen or a halogen, the gap in r²SCAN was typically 30 to 50% narrower than HSE06's, which may itself be too wide.", "With spin–orbit coupling a gap in r²SCAN is usually too narrow, so it needn't be nearer the real one than the gap without."], "values": {"refractive_index_at_long_wavelengths": 1.59, "electronic_permittivity": 2.54, "refractive_index_at_589_nm": 1.61, "abbe_number": 73, "onset_of_direct_absorption_at_1_per_μm_eV": 6.98, "onset_above_band_gap_eV": 2.78, "onset_of_direct_absorption_at_10_per_μm_eV": 8.65, "direct_absorption_at_589_nm_per_μm": 0, "efficiency_of_an_ideal_solar_cell_0.5_μm_thick_by_direct_absorption_percent": 0.0}, "structure": {"cell": {"a": 9.364}, "sites": [["Fr", "8c", 0.25, 0.25, 0.25], ["Rb", "4a", 0, 0, 0], ["Ir", "4b", 0.5, 0.5, 0.5], ["F", "24e", 0.2844, 0, 0]], "relaxed_in": "r²SCAN", "starting_structure": "a guess, made by putting other elements into another crystal's structure, with its cell estimated from like compounds, by learned potentials and a fit to DFT's volumes"}, "ground_state": {"method": "r²SCAN", "program": "dft", "energy_above_hull_meV_per_atom": 0, "magnetic_order": "none"}, "notes_on_the_results": {"notes": ["Every transition is moved up by 1.49 eV, which without the coupling would make the least direct gap 4.58 eV, as in HSE06. The coupling narrows r²SCAN's least direct gap by 0.32 eV, to 2.76 eV, which the shift makes 4.26 eV. It narrows r²SCAN's band gap by 0.33 eV, and the same change turns the 4.53 eV in HSE06 into 4.20 eV.", "Direct absorption that is under 1 per μm, but can still matter in a thick piece, begins at the least direct gap of 4.26 eV.", "Up to 11 eV, the mean ε₂, smoothed by 0.1 eV, has peaks of 2.2 at 9.1 eV and 4.3 at 9.8 eV.", "Without the coupling, by the same functional and shift, absorption would reach 1 per μm at 6.88 eV, which is 2.35 eV above its band gap of 4.53 eV; the index at 589 nm would be 1.60; the Abbe number would be 74.5; a film's efficiency would be 0.0%.", "HSE06's own gap with the coupling is 4.08 eV, where this spectrum takes 4.20."]}, "run_times": {"this_property": ["r²SCAN single point (10 atoms, 4×4×4 k-mesh): 10 s on 4 vCPUs (Intel Xeon).", "HSE06 single point with band energies (10 atoms, 3×3×3 k-mesh, bands at 4 k-points): 11 s on 16 vCPUs (AMD EPYC).", "r²SCAN+SOC single point with band energies (10 atoms, 4×4×4 k-mesh, with a search for the band edges over many further k-points): 62 s on 16 vCPUs (Intel Xeon).", "r²SCAN+SOC single point with independent-particle optics (10 atoms, 5×5×5 k-mesh, 30×30×30 k-mesh for the optics, 90 empty bands): 32 min on 32 vCPUs (Intel Xeon).", "r²SCAN single point with independent-particle optics (10 atoms, 5×5×5 k-mesh, 30×30×30 k-mesh for the optics, 45 empty bands): 1.8 min on 16 vCPUs (AMD EPYC).", "r²SCAN single point with independent-particle optics (10 atoms, 5×5×5 k-mesh, 45 empty bands, k·p interpolation between the k-points): 34 s on 4 vCPUs (AMD EPYC).", "Together these used 18 vCPU-hours."]}}